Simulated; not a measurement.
{"formula": "K2FeO3", "space_group": "C2/c", "property": "relaxed structure and formation energy", "method": {"name": "r²SCAN+U (U = 2.5 eV on Fe)", "program": "dft", "known_error": "On oxides and halides with a U in our tests, it missed measured formation enthalpies by 0.03 eV per atom and volumes by 1% on average. Its competing phases and elements may have used any of our builds. Put on one zero, their energies agreed within 0.13 meV per atom in nine of ten, but about one magnetic run in fifty ended in another state."}, "notes": ["A learned potential took the relaxation's first steps, and DFT finished it. No distortion of lower symmetry was looked for, except any that an order of spins or orbitals brings, so the crystal may be unstable against one.", "The hull is built from a list of measured and predicted phases of these elements, in the same method. Most of those were relaxed by a learned potential and then loosely by DFT, which in a few left the potential's cell as it was.", "The energies of the metals with a U, and of O₂, F₂ and Cl₂, each have a shift that is fitted to measured formation enthalpies.", "A label such as O1 counts that element's sites, in the structure's order.", "The formation energy is relative to bcc K, Fe's fitted energy and O₂'s fitted energy.", "In our tests on oxides, the gap in r²SCAN with a U missed measured ones by 0.5 eV on average, and was about as often too wide as too narrow.", "r²SCAN+U can choose the wrong magnetic order, or give one to a crystal that really has none."], "caution": "Some of these results are doubtful; see the notes after them.", "structure": {"cell": {"a": 9.822, "b": 7.094, "c": 5.26, "beta": 91.3}, "sites": [["K", "8f", 0.1584, 0.1456, 0.2296], ["Fe", "4e", 0, 0.5808, 0.25], ["O", "4e", 0, 0.8331, 0.25], ["O", "8f", 0.1234, 0.4611, 0.4966]], "relaxed_in": "r²SCAN+U (U = 2.5 eV on Fe)", "before_relaxation": {"source": "a calculated one from the Alexandria database", "space_group": "C2/c", "cell": {"a": 10.09, "b": 7.143, "c": 5.394, "beta": 92.42}, "sites": [["K", "8f", 0.1591, 0.1469, 0.2296], ["Fe", "4e", 0, 0.582, 0.25], ["O", "4e", 0, 0.8352, 0.25], ["O", "8f", 0.1232, 0.4622, 0.4995]]}}, "values": {"formation_energy_eV_per_atom": -1.61, "energy_above_hull_meV_per_atom": 13, "band_gap_eV": 1.08, "gap_is_direct": true, "least_direct_gap_eV": 1.08, "density_g_per_cm3": 3.3, "volume_Å3_per_atom": 15.27, "magnetic_order": "antiferromagnetic", "kind_of_order_is_decided_in_this_method": true, "net_moment_μB_per_formula_unit": 0.0, "dimensions_of_bonding": 3, "is_polar": false, "nearest_neighbours_Å": {"Fe–O": 1.79, "K–O": 2.66}, "neighbours": {"K": "7 O at 2.66 to 3.18 Å and 1 K at 3.12 Å [1 more O at 3.61 Å]", "Fe": "5 O (1 at 1.79, 2 at 1.85 and 2 at 1.95 Å)", "O1": "1 Fe at 1.79 Å and 6 K (2 at 2.71, 2 at 2.94 and 2 at 3.18 Å)", "O2": "2 Fe at 1.85 and 1.95 Å (98° apart) and 4 K at 2.66 to 3.06 Å"}, "shortest_distances_of_other_pairs_Å": {"Fe–Fe": 2.87, "K–Fe": 3.39}, "lowest_mixture_of_other_formulas": [{"formula": "K4Fe2O5", "space_group": "P2_1/c", "share_of_atoms": 0.458, "formation_energy_eV_per_atom": -1.716, "structure_is_from": "the Materials Project"}, {"formula": "KFeO2", "space_group": "Pbca", "share_of_atoms": 0.333, "formation_energy_eV_per_atom": -1.802, "structure_is_from": "the Materials Project"}, {"formula": "K4(O2)3", "space_group": "R3c", "share_of_atoms": 0.208, "formation_energy_eV_per_atom": -1.132, "structure_is_by_analogy": true}], "energy_above_that_mixture_meV_per_atom": 13}, "notes_on_the_results": {"notes": ["Through its 5 O, Fe shares edges with 2 Fe. That count leaves out K.", "Another structure of this formula, one built by analogy with a form of Na₂FeO₃, in space group Cc, lies 12 meV per atom above the crystal.", "Occupations of the d shells' natural orbitals, out of 1 for each spin, with U = 2.5 eV on Fe: Fe, majority 1.00, 0.99 × 3, 0.68 and minority 0.38, 0.27, 0.25, 0.22, 0.13.", "The electrons with a U may settle in several states, and this is the lowest that a search found in this cell.", "The band gap is direct, at the zone-boundary point k = (0.5, 0.5, −0.5). Here k is in the reciprocal axes of the conventional cell."]}, "run_times": {"relaxation_and_ground_state": ["The learned potential PET-OMat, first guess at the structure, which DFT may not use (12 atoms): 7 s on 4 vCPUs (AMD EPYC).", "r²SCAN+U single point, 10 runs (12 atoms): from 15 s (30 k-points, spin-polarised, light settings) to 39 s (96 k-points, spin-polarised, light settings) on 4 vCPUs (Intel Xeon), summing to 3.6 min.", "r²SCAN+U single point, 12 runs (spin-polarised): from 11 s (12 atoms, 216 k-points) to 39 s (24 atoms, 108 k-points) on 16 vCPUs (Intel Xeon), summing to 4.0 min.", "r²SCAN+U search for the lowest filling of the orbitals, 2 runs (12 atoms, 18 k-points, spin-polarised, light settings): 15 to 34 s each on 4 vCPUs (Intel Xeon).", "r²SCAN+U relaxation, 5 runs: from 7 s (12 atoms, 105 k-points, 2 steps) to 35 s (12 atoms, 50 k-points, spin-polarised, 7 steps) on 16 vCPUs, summing to 1.7 min.", "r²SCAN+U single point with band energies, 2 runs (12 atoms, 216 k-points, spin-polarised): 11 s (bands at 7 k-points) and 46 s (bands at 91 k-points) on 16 vCPUs.", "Together these used 2.1 vCPU-hours."]}}